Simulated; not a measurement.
{"formula": "Ca2CrMoO6", "space_group": "P2_1/c", "property": "altermagnetism and spin splitting", "method": {"name": "r²SCAN+U (U = 1 eV on Cr and 2.7 eV on Mo)", "program": "dft", "known_error": "Its classing of a given order agreed with a second analysis for all 137 antiferromagnets in our tests, and r²SCAN overstated the largest splitting by 40% in the one metal that we set against photoemission (Yang et al., arXiv:2405.12575)."}, "notes": ["These values belong to the calculated collinear order, which may well not be the real one, and another order would have others.", "The remaining notes are on the crystal's structure and ground state.", "The gap in r²SCAN+U may be too narrow, but a U on Mo or W can also open a gap in a crystal that is really a metal.", "r²SCAN+U can choose the wrong magnetic order, or give one to a crystal that really has none."], "structure": {"cell": {"a": 5.396, "b": 5.543, "c": 9.267, "beta": 125.45}, "sites": [["Ca", "4e", 0.2342, 0.0482, 0.7493], ["Cr", "2a", 0, 0, 0], ["Mo", "2d", 0.5, 0, 0.5], ["O", "4e", 0.16, 0.2082, 0.4565], ["O", "4e", 0.2485, 0.7067, 0.4556], ["O", "4e", 0.3369, 0.0205, 0.2547]], "relaxed_in": "r²SCAN+U (U = 1 eV on Cr and 2.7 eV on Mo)", "starting_structure": "a calculated one from the Alexandria database"}, "values": {"is_altermagnet": true, "largest_spin_moment_within_a_sphere_μB": 2.34, "wave_type": "d", "mean_splitting_in_the_top_1_eV_of_filled_states_eV": 0.018, "mean_splitting_in_the_bottom_1_eV_of_empty_states_eV": 0.022, "largest_splitting_in_those_filled_states_eV": 0.081, "is_clearly_below_other_sorts_of_order": null, "best_other_order_less_best_altermagnet_meV_per_magnetic_atom": null}, "ground_state": {"method": "r²SCAN+U", "program": "dft", "energy_above_hull_meV_per_atom": 4, "magnetic_order": "antiferromagnetic"}, "notes_on_the_results": {"notes": ["In the calculated order, spins are parallel out to 3.77 Å, and opposed in all of the Cr–Mo pairs at 3.87 Å and in 4/5 of the Cr–Cr pairs at 5.40 Å. The real crystal's pattern can be another.", "It is an altermagnet, of d-wave type. No translation or inversion takes one spin's atoms to the other's, but a twofold screw rotation does. So the two spins' bands are split, with a sign that changes across two surfaces through Γ. An order that alternates from cell to cell is no altermagnet. For each of the 7 distinct ways to double the cell, the one that is most like this order was also run, with no atom moved from this order's own relaxed structure. The lowest of those, which alternates across the (001) planes, lies 7.8 meV per Cr or Mo atom higher.", "The splittings leave out spin–orbit coupling, and are between each band and the same band of the other spin at its k-point. A mean splitting is over a mesh of 1,009 k-points that is skewed to keep off the planes where symmetry allows no splitting. The largest splitting found in the top 1 eV of the filled states is 0.081 eV, between −0.42 and −0.34 eV from the valence top, at a point near k = (0.3, 0.17, 0.14). Bands are paired in order of energy, which understates a splitting where they cross. Here k is in the reciprocal axes of the conventional cell.", "The remaining notes are on the crystal's structure and ground state.", "Against the structure on which the magnetic orders were first compared, the change to the lowest one's structure strains the crystal by up to 2.0% and shifts atoms by up to 0.07 Å.", "The search for the ground state also went on from the structure and moments of another calculation of this crystal, which had ended lower than its usual starts, and whose times aren't counted here. That calculation began from its own structure, in space group P2_1/c, which may have been a measured one."]}, "run_times": {"this_property": ["r²SCAN+U single point with band energies (20 atoms, 200 k-points, bands at 504 k-points, spin-polarised): 1.8 min on 16 vCPUs (Intel Xeon).", "r²SCAN+U single point, 8 runs (spin-polarised): from 58 s to 3.6 min (both of those: 40 atoms, 48 k-points) on 16 vCPUs (Intel Xeon), summing to 17 min.", "Together these used 5.1 vCPU-hours."]}}